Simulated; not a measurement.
{"formula": "Rb2AgSb", "space_group": "Cmcm", "property": "band gap", "method": {"name": "HSE06, without phonons or spin–orbit coupling, but for the values that name the coupling", "program": "dft", "known_error": "In our tests on 80 compounds of Cu or Ag, HSE06 missed the measured gap by 0.35 eV on average, and was usually too narrow."}, "notes": ["The change that spin–orbit coupling makes to the gap is from HSE06 made self-consistent with it.", "Coordinates of k are in the reciprocal axes of the conventional cell."], "structure": {"cell": {"a": 10.888, "b": 8.404, "c": 6.443}, "sites": [["Rb", "8g", 0.17, 0.3505, 0.25], ["Ag", "4a", 0, 0, 0], ["Sb", "4c", 0, 0.7433, 0.25]], "relaxed_in": "r²SCAN+rVV10", "starting_structure": "a calculated one, made by putting other elements into a structure from the Materials Project or the Crystallography Open Database and relaxing it with the learned potential PET-OMat"}, "values": {"band_gap_eV": 1.79, "gap_type": "indirect", "valence_top_at": "zone-boundary point k = (1, 0, 0)", "conduction_bottom_at": "Γ", "least_direct_gap_eV": 1.85, "least_direct_gap_at": "Γ", "band_gap_with_spin_orbit_eV": 1.77, "least_direct_gap_with_spin_orbit_eV": 1.82}, "ground_state": {"method": "r²SCAN+rVV10", "program": "dft", "energy_above_hull_meV_per_atom": 0, "band_gap_eV": 1.48, "band_gap_with_spin_orbit_eV": 1.46, "magnetic_order": "none"}, "run_times": {"this_property": ["HSE06 single point with band energies, 2 runs (8 atoms): 13 s (3×3×3 k-mesh, bands at 1 k-point) and 29 s (75 k-points, bands at 5 k-points) on 16 vCPUs (Intel Xeon).", "HSE06+SOC single point with band energies (8 atoms, 3×3×3 k-mesh, bands at 1 k-point): 66 s on 16 vCPUs (Intel Xeon).", "Together these used 29 vCPU-minutes."]}}